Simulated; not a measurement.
{"step": "cyclo[CH2CH2CH2CH2CH]* → cyclo[CH2CH2CH2CHCH]* + H*", "face": "Rh(111)", "about": "Part of a network of reactions for the thermal atomic layer deposition of Rh on itself. The slab was cut from the crystal at rev-vdW-DF2's lattice (a = 3.811 Å), and is 6.6 Å thick, with its lowest 50% of atoms held. In rev-vdW-DF2's tests of this slab with Cl, CO and an adatom, a finer k-mesh than the energies' moved an energy of adsorption by up to 0.01 eV (0.6%), a wider cell (where the site was the same) by 0.04 eV (2.1%), and more held layers by 0.06 eV (3.0%), where the percentages are of those energies' mean size. The clean slab has no moment in rev-vdW-DF2, but r²SCAN+rVV10 has a magnetic state that is 3 meV an atom lower, which isn't used.", "method": "Plane-wave PAW DFT in our DFT code. rev-vdW-DF2 made the structures and vibrations, from starts that learned potentials proposed, and r²SCAN+rVV10, optB88-vdW and RPBE are single points on those structures. optB88-vdW is close kin to rev-vdW-DF2, so their agreement shows little, and RPBE has no dispersion, so it binds large fragments too weakly. A star marks what is adsorbed. Each fragment is alone in its cell on a clean face, where a film that grows is crowded and rough. Energies are electronic, with no zero-point energy unless they say so. The slab is Rh64, with its lowest 32 atoms held, in a cell of 1.01 nm² by 25 Å, with a dipole correction. Its k-mesh is 2×2 shifted for structures and 3×3 shifted for energies, which are extrapolated from a Gaussian smearing of 0.2 eV. Each energy had a search for lower electronic states. rev-vdW-DF2's also tested for a magnet, and the other methods have spin only where it found one. Wavenumbers are with the slab held still, so by the reduced mass the stretch of a bond to one of its atoms is too low, by up to about half where that atom is much the lighter. Reactants and products are each at their lowest found, and apart, from runs that aren't among those timed here. Atoms count as bonded within 1.22 times the sum of their covalent radii plus 0.1 Å, and hollows of different stacking aren't told apart.", "search": "The learned potential PET-MAD began 18 scans and 40 guesses with the bonds half made, and refined the lowest, which it also tried at 24 other places. Another learned potential climbed from 32 copies of the lowest tops. DFT tried 3 of the lowest paths, and a lower one may exist. Moves between sites and conformers are taken to be faster than the step. One calculator jumped between all these structures, which is the likely cause of any warning on its trajectory's energy.", "known_errors": ["Against 15 barriers of small molecules on Ru, Rh, Ir and NiAl, derived from measurements (three are those of functionals that match molecular beams, one of them RPBE), the mean absolute error was 0.41 eV (46% of the mean size) in rev-vdW-DF2, 0.50 (55%) in r²SCAN+rVV10, 0.35 (39%) in optB88-vdW and 0.16 (18%) in RPBE. On average rev-vdW-DF2 put the 7 from the gas 0.56 eV (77%) too low, the 5 splittings on the surface 0.29 eV (31%) too low and the 3 recombinations 0.28 eV (22%) too high. In rev-vdW-DF2, 29 differences between them of over 0.2 eV (0.87 on average) were 58% off, and 86% had the right sign. So rev-vdW-DF2 missed our pass mark (0.2 eV and 25%, with differences under 50% off and 85% right in sign). RPBE met it. Trends between faces are barely tested. No measured case had a halogen, a precursor or a large ligand, or was on Mo or a silicide.", "A random 162 steps were searched again on PET-MAD alone, about three times as hard and from another seed. In rev-vdW-DF2 its top was over 0.1 eV lower (about 14% of a typical barrier) in 24, and that much higher in 11. Only 10 of the lower ones were converged saddles that lead to the products, and those were at most 0.5 eV lower.", "As a test of the program alone, VASP made r²SCAN+rVV10 single points on the same structures for 1099 steps of smaller fragments without spin. Its barriers differed from our DFT code's by a mean 0.004 eV (0.6% of their mean size), and by at most 0.03."], "outcome": "The top is a saddle that was converged on DFT's forces, with a negative curvature along its mode. DFT relaxations from its two sides gave the structures before and after it. Those could stop at 0.05 eV/Å, so either may be a shelf and no true minimum. The saddle's mode hardly changes the reacting C–H distance, so it's mainly another motion, such as a turn, a slide or an approach to the slab.", "top_above_the_reactants_eV": {"rev-vdW-DF2": 0.24, "r²SCAN+rVV10": 0.22, "optB88-vdW": 0.28, "RPBE": 0.28, "range": "0.06 eV, 24% of their mean size (0.06 eV without RPBE)"}, "reaction_energy_eV": {"rev-vdW-DF2": -0.49, "r²SCAN+rVV10": -0.59, "optB88-vdW": -0.41, "RPBE": -0.32, "range": "0.27 eV, 60% of their mean size (0.18 eV without RPBE)", "signs": "agree"}, "rates": {"about": "By transition-state theory, at kT/h over the highest in free energy of the top and the two sides, with no tunnelling, diffusion or count of equivalent paths. Where two fragments meet, a constant is per site, and is to be multiplied by both coverages. The adsorbate's atoms vibrate harmonically on a rigid slab, with imaginary modes and those under 50 cm⁻¹ raised to that, which understates the entropy of what is loosely bound.", "°C": [200, 300, 400], "forward": {"rev-vdW-DF2_zero_point_change_to_the_top_eV": -0.02, "rev-vdW-DF2_prefactor_over_the_top_at_300_°C_per_s": "3.8e+12", "log10_rate_constant_per_s": {"rev-vdW-DF2": [10.2, 10.7, 11.0], "r²SCAN+rVV10": [10.5, 10.9, 11.1], "optB88-vdW": [9.8, 10.3, 10.7], "RPBE": [9.8, 10.3, 10.6], "range": [0.7, 0.6, 0.5], "range_without_RPBE": [0.7, 0.6, 0.4]}}, "backward": {"rev-vdW-DF2_zero_point_change_to_the_top_eV": 0.08, "rev-vdW-DF2_prefactor_over_the_top_at_300_°C_per_s": "8.4e+12", "log10_rate_constant_per_s": {"rev-vdW-DF2": [4.4, 5.9, 6.9], "r²SCAN+rVV10": [3.5, 5.2, 6.3], "optB88-vdW": [4.8, 6.2, 7.2], "RPBE": [5.7, 6.9, 7.8], "range": [2.2, 1.7, 1.5], "range_without_RPBE": [1.3, 1.0, 0.9]}}}, "in_rev-vdW-DF2": {"apart": {"cyclo[CH2CH2CH2CH2CH]*": "C to 1 Rh; H to 1 Rh", "cyclo[CH2CH2CH2CHCH]*": "C to 1 Rh (×2)", "H*": "H to 3 Rh"}, "along_the_path": {"before": {"eV_against_the_top_on_the_structures_mesh": -0.23, "parting_C3–H4_Å": 1.15, "bonded": "C to 1 Rh; H to 1 Rh"}, "top": {"eV_against_the_top_on_the_structures_mesh": 0.0, "parting_C3–H4_Å": 1.16, "bonded": "C to 1 Rh"}, "after": {"eV_against_the_top_on_the_structures_mesh": -0.47, "parting_C3–H4_Å": 2.27, "bonded": "C to 1 Rh (×2); H to 3 Rh"}}, "at_the_top": {"bonds_to_the_slab_Å": {"C1–Rh(s)": [2.1]}, "own_bonds_Å": {"C1–C3": 1.52, "C3–H4": 1.16, "C3–C6": 1.54, "C6–C9": 1.53, "C1–C12": 1.52, "C9–C12": 1.53}, "bader_charge_e": 0.02, "bader_charges_e": {"C1": -0.11, "C3": -0.03, "C6": 0.04, "C9": 0.03, "C12": 0.02}, "work_function_eV": {"clean": 5.43, "with_it": 4.4}, "d_band_centre_of_the_bonded_atoms_when_clean_eV": -1.77, "largest_move_of_a_slab_atom_Å": 0.26, "wavenumbers_cm-1": "118i 49 60 86 142 190 271 395 545 617 755 812 825 843 889 900 948 968 1010 1024 1105 1131 1147 1175 1207 1230 1253 1276 1290 1344 1396 1401 1433 2253 2627 2726 2898 2927 2933 2980 2995 2999", "structure_Å": "C1 0.00 0.00 2.18; H2 0.01 1.09 2.31; C3 -1.24 -0.71 2.71; H4 -1.84 -1.20 1.86; H5 -1.97 -0.02 3.16; C6 -0.73 -1.83 3.64; H7 -1.36 -2.73 3.61; H8 -0.72 -1.46 4.68; C9 0.71 -2.09 3.17; H10 1.34 -2.60 3.92; H11 0.69 -2.76 2.27; C12 1.22 -0.71 2.77; H13 1.57 -0.14 3.65; H14 2.12 -0.77 2.10; Rh(s) -0.66 -0.51 0.25"}}, "run_times": ["a search for a fragment's poses with the learned potential PET-MAD (78 atoms): 493 s on 16 vCPUs (AMD EPYC).", "a search for a step's saddles with the learned potential PET-MAD (78 atoms): 560 s on 16 vCPUs (AMD EPYC).", "rev-vdW-DF2 search for a saddle and its ends in our DFT code, with the learned potential PET-MAD choosing the steps (78 atoms): 1,081 s on 16 vCPUs (AMD EPYC).", "rev-vdW-DF2 relaxation of a slab in our DFT code (64 atoms): 27 s on 16 vCPUs (AMD EPYC).", "rev-vdW-DF2 single point on a slab in our DFT code, with a search for lower electronic states, 3 runs (64 to 78 atoms): 18 to 440 s each on 16 vCPUs (AMD EPYC).", "r²SCAN+rVV10 single point on a slab in our DFT code, with a search for lower electronic states, 2 runs (64 to 78 atoms): 101 to 234 s each on 16 vCPUs (AMD EPYC).", "optB88-vdW single point on a slab in our DFT code, with a search for lower electronic states, 2 runs (64 to 78 atoms): 40 to 93 s each on 16 vCPUs (AMD EPYC).", "RPBE single point on a slab in our DFT code, with a search for lower electronic states, 2 runs (64 to 78 atoms): 29 to 62 s each on 16 vCPUs (AMD EPYC).", "searches for saddles and their ends with a learned potential, and not DFT (78 atoms): 20 s on one shared H100.", "rev-vdW-DF2 force constants of an adsorbate by finite differences in our DFT code, 3 runs (78 atoms): 531 to 640 s each on 16 vCPUs (AMD EPYC)."]}